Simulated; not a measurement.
{"formula": "Ac2AuIrO8", "space_group": "P-1", "property": "Bader charges", "method": {"name": "r²SCAN, with Bader's analysis of the density", "program": "our DFT code", "known_error": "In our tests on over 100 crystals, our DFT code's and VASP's mean charges of an element differed by 0.01 e in the median, and by about 0.3 e at most, in perchlorates, where our DFT code's match a calculation with all the electrons."}, "notes": ["Sites are numbered by element in the order of the structure's list, and are given only where an element's atoms differ by 0.05 e or more.", "A Bader charge is not an oxidation state: in a salt it's usually smaller, and in an alloy it also counts how the atoms share the space.", "Our own script averages the atoms' charges, and gives any maximum of the density on a bond between two like atoms of a non-metal or metalloid to those atoms.", "The values leave out spin–orbit coupling.", "The remaining notes are on the crystal's structure and ground state.", "The magnetic orders were compared without spin–orbit coupling, which is strong on Ir, and can change which is lowest.", "r²SCAN can choose the wrong magnetic order, or give one to a crystal that really has none."], "caution": "The crystal's structure or ground state is in some doubt; see the notes after the results.", "values": {"mean_charges_e": {"Au": 1.09, "Ac": 2.36, "Ir": 2.36, "O": -1.02}, "charges_of_unlike_sites_e": {"O1": -0.99, "O2": -0.96, "O3": -1.18, "O4": -0.95}, "mean_basin_volumes_Å3": {"Au": 20.0, "Ac": 20.4, "Ir": 10.2, "O": 12.6}}, "structure": {"cell": {"a": 4.452, "b": 5.401, "c": 7.219, "alpha": 84.43, "beta": 87.54, "gamma": 84.28}, "sites": [["Au", "1a", 0, 0, 0], ["Ac", "2i", 0.306, 0.4852, 0.7537], ["Ir", "1b", 0, 0, 0.5], ["O", "2i", 0.2037, 0.0081, 0.7449], ["O", "2i", 0.2, 0.2636, 0.3855], ["O", "2i", 0.2192, 0.6621, 0.0622], ["O", "2i", 0.3065, 0.7654, 0.4377]], "relaxed_in": "r²SCAN", "starting_structure": "a calculated one from the Alexandria database"}, "ground_state": {"method": "r²SCAN", "program": "our DFT code", "energy_above_hull_meV_per_atom": 60, "magnetic_order": "antiferromagnetic"}, "notes_on_the_results": {"notes": ["The remaining notes are on the crystal's structure and ground state.", "Without a U, the gap in r²SCAN of a compound with moments on an open d shell can be several times too narrow."]}, "run_times": {"this_property": ["Our DFT code, r²SCAN single point with Bader charges (24 atoms, 270 k-points, spin-polarised): 14 min on 16 vCPUs (Intel Xeon)."]}}